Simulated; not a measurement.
{"formula": "Ta2O5", "space_group": "C2/c", "property": "a dopant's or impurity's charge states, levels and formation energy", "of": {"defect": "Cd on Ta's site"}, "series": ["Guests on Ta's site in Ta2O5 (C2/c)", "Cd on Ta's site in different crystals"], "results": {"r²SCAN": {"method": {"name": "r²SCAN supercell at one k-point, searched from several starting structures in PBEsol, corrected for its size, and set against HSE06's band edges, with the energies of the states that are stable or nearly so from a larger supercell of 168 atoms", "program": "VASP 6.6.1 for the supercells and the alignment of the band edges, and our DFT code for the host's permittivities, gap in HSE06 and competing phases, with our own scripts for the search, the relaxations and the size correction", "known_error": "As it's run here, against 16 measured levels of s and p elements on a site (12 in Si or Ge), this method was 0.09 eV off on average, or 7% of the gap (34% at worst), where guessing mid-gap is 31% off. That passed our mark. It gave no value for 2 more. The tests of the method as it's run here weren't blind: the calculation, and our rules for which values count, were refined after results on those cases had been seen, though nothing was fitted to them. Localised holes have come out as much as 0.8 eV too deep, which for Zn in Ga₂O₃ was 108% of the measured depth. Formation energies were checked only for 8 interstitial 3d metals in Si, and were 0.43 eV (16%) from measured ones on average, and mostly too low.", "formation_energies": "They are VASP's, all lowered by 0.08 eV, which is our DFT code's difference from it on single points at a charge of −3, each with its own elements. That is because VASP's PAW files here are lighter. At a charge of +2 the shifted energy still lies about 0.15 eV above our DFT code's."}, "values": {"host_band_gap_in_HSE06_eV": 4.74, "stable_charges": [3, 2, 1, -2, -3], "transition_levels": [{"charges": "+3/+2", "above_valence_band_eV": 0.76, "below_conduction_band_eV": 3.98}, {"charges": "+2/+1", "above_valence_band_eV": 0.83, "below_conduction_band_eV": 3.91}, {"charges": "+1/-2", "rests_on": "the carrier's orbital in the distorted cell without it, which avoids self-interaction", "above_valence_band_eV": 1.43, "below_conduction_band_eV": 3.31}, {"charges": "-2/-3", "rests_on": "the carrier's orbital in the distorted cell without it, which avoids self-interaction", "above_valence_band_eV": 1.44, "below_conduction_band_eV": 3.3, "kind": "hole localised at the defect"}], "formation_energy_with_fermi_level_at_valence_band_top_eV": {"+3": 2.51, "+2": 3.27, "+1": 4.1, "0": 5.78, "-1": 7.39, "-2": 8.4, "-3": 9.84}, "formation_energy_with_fermi_level_in_mid_gap_eV": 2.73, "growth_for_these_energies": {"favours_the_defect": "most", "chemical_potentials_from_elements_at_0_K_eV": {"Cd": -2.02, "Ta": -8.07}, "in_equilibrium_with": ["O₂ gas at 1000 K and 1 bar", "solid CdTa₂O₆ from the Materials Project"]}, "unpaired_electrons": {"+3": 0, "+2": 1, "+1": 0, "-2": 1, "-3": 0}, "capture_of_a_carrier": {"charge_before": 1, "captures": "electron", "zero_phonon_line_eV": 3.07, "relaxation_energy_eV": null, "mean_phonon_energy_meV": null, "huang_rhys_factor": null, "classical_barrier_to_nonradiative_capture_eV": null, "emission_peak_if_radiative_eV": null, "emission_width_at_300_K_eV": null}, "further_charges_may_be_stable": true}, "bader_charges": {"method": "Bader's partition of r²SCAN's density in our DFT code, on VASP's structures and spins, in units of e. They are usually much smaller than formal charges.", "by_the_cell's_charge": {"+3": {"guest": 1.41, "atom_that_it_replaces": 3.05, "nearest_neighbours": [{"element": "O", "count": 5, "mean_charge": -0.97, "in_the_perfect_crystal": -1.25}]}, "+2": {"guest": 1.41, "atom_that_it_replaces": 3.05, "nearest_neighbours": [{"element": "O", "count": 6, "mean_charge": -0.85, "in_the_perfect_crystal": -1.23}]}, "+1": {"guest": 1.41, "atom_that_it_replaces": 3.05, "nearest_neighbours": [{"element": "O", "count": 6, "mean_charge": -0.92, "in_the_perfect_crystal": -1.23}]}, "−3": {"guest": 1.41, "atom_that_it_replaces": 3.05, "nearest_neighbours": [{"element": "O", "count": 6, "mean_charge": -1.18, "in_the_perfect_crystal": -1.23}]}}}, "second_code": {"method": "Our DFT code repeated the stable states in r²SCAN as single points on VASP's structures and spins, with its own PAW files and its own energies of the elements. It then searched each for a lower electronic state, with the spin free and the atoms held. The structures, the band edges, any change in a larger supercell and any hydrogen-like estimate are taken from the first calculation, so those aren't checked. For a localised carrier only the closed shell at its structure was repeated, since its energy is taken from that.", "levels_above_valence_band": {"(+3/+2)": {"VASP_eV": 0.76, "dft_eV": 0.71, "difference_as_percent_of_the_gap": -1.0}, "(+2/+1)": {"VASP_eV": 0.83, "dft_eV": 0.94, "difference_as_percent_of_the_gap": 2.3}, "(+1/−2)": {"VASP_eV": 1.43, "dft_eV": 1.45, "difference_as_percent_of_the_gap": 0.4}, "(−2/−3)": {"VASP_eV": 1.44, "dft_eV": 1.42, "difference_as_percent_of_the_gap": -0.4}}, "formation_energy_from_the_elements_in_mid_gap": {"VASP_eV": 8.86, "dft_eV": 8.78, "difference_as_percent": -0.9}, "search_by_charge": {"+3": "It found no state more than 0.05 eV lower.", "+2": "It found no state more than 0.05 eV lower.", "+1": "It found no state more than 0.05 eV lower.", "−3": "It found no state more than 0.05 eV lower."}}, "g0w0": {"method": "Our DFT code ran G₀W₀ from r²SCAN, without spin–orbit coupling, on the host's own cell, with a k-mesh of 3×3×3, and on the defect's closed shells, with the supercell's 70 sites and one k-point. A closed shell's quasiparticle gives the level with the atoms held, and our own code corrects that for the cell's size, taking its charge as a point. VASP's energy of the relaxation that follows is added where an electron leaves, and subtracted where one arrives. A level that takes several electrons at once is the mean of its steps. These levels weren't converged in the cell's size or checked against measurements, and a d or f level can depend strongly on the functional from which G₀W₀ starts.", "host's_gap_eV": 4.9, "levels": {"(+2/+1)": {"r²SCAN's_level_as_percent_of_HSE06's_gap": 17, "doubt": "Our DFT code warned of this quasiparticle, or it mixes several of r²SCAN's orbitals.", "as_percent_of_its_gap": 3, "steps": [{"from_charge": 1, "to_charge": 2, "G₀W₀'s_level_with_the_atoms_held_eV": -0.35, "r²SCAN's_relaxation_energy_in_the_first_supercell_eV": 0.8, "change_in_a_larger_supercell_eV": -0.28}]}}}}, "HSE06": {"method": {"name": "HSE06 supercell at one k-point, with the atoms relaxed from where r²SCAN left them after a search in PBEsol, and corrected for its size, with r²SCAN's changes of energy in a larger supercell of 168 atoms", "program": "Our DFT code, after the semilocal runs in VASP 6.6.1, with our own scripts for the search, the relaxations and the size correction", "known_error": "As it's run here, against 18 measured levels of s and p elements on a site (13 in Si or Ge), this method was 0.08 eV off on average, or 9% of the gap (36% at worst), and mostly too high, where guessing mid-gap is 32% off. That passed our mark. The tests of the method as it's run here weren't blind: the calculation, and our rules for which values count, were refined after results on those cases had been seen, though nothing was fitted to them. It usually binds a localised hole less deeply than the study in r²SCAN does."}, "values": {"host_band_gap_eV": 4.75, "stable_charges": [3, 2, 1, -3], "further_charges_may_be_stable": true, "transition_levels": [{"charges": "+3/+2", "above_valence_band_eV": 0.86, "below_conduction_band_eV": 3.89}, {"charges": "+2/+1", "above_valence_band_eV": 0.97, "below_conduction_band_eV": 3.78}, {"charges": "+1/-3", "above_valence_band_eV": 1.57, "below_conduction_band_eV": 3.18}]}}, "DD-RSH-CAM": {"method": {"name": "DD-RSH-CAM supercell at one k-point, with the atoms relaxed from where r²SCAN left them after a search in PBEsol, and corrected for its size, with r²SCAN's changes of energy in a larger supercell of 168 atoms", "program": "Our DFT code, after the semilocal runs in VASP 6.6.1, with our own scripts for the search, the relaxations and the size correction", "known_error": "As it's run here, against 16 measured levels of s and p elements on a site (13 in Si or Ge), this method was 0.10 eV off on average, or 10% of the gap (42% at worst), and mostly too high, where guessing mid-gap is 31% off. That passed our mark. It gave no value for 2 more. The tests of the method as it's run here weren't blind: the calculation, and our rules for which values count, were refined after results on those cases had been seen, though nothing was fitted to them. Localised holes have come out over 1 eV too deep, which for Li in MgO is over 150% of the measured depth."}, "values": {"host_band_gap_eV": 5.64, "stable_charges": [3, 2, 1, -2, -3], "further_charges_may_be_stable": true, "transition_levels": [{"charges": "+3/+2", "below_conduction_band_eV": 4.15}, {"charges": "+2/+1", "above_valence_band_eV": 1.63, "below_conduction_band_eV": 4.01}, {"charges": "+1/-2", "above_valence_band_eV": 2.15, "below_conduction_band_eV": 3.49}, {"charges": "-2/-3", "above_valence_band_eV": 2.45, "below_conduction_band_eV": 3.19}], "capture_of_a_carrier": {"charge_before": -2, "captures": "electron", "zero_phonon_line_eV": 3.19, "mean_phonon_energy_meV": 55, "emission_width_at_300_K_eV": 0.81}}}}, "formation_energy_from_the_elements_in_mid_gap": {"about": "The guest comes from its element at 0 K, and any atom that it replaces returns to its own, so no compound limits their chemical potentials. The Fermi level is in the middle of HSE06's gap, and each method has its own lowest charge there. The elements have r²SCAN's structures and magnetic orders in each method, but for weak moments and moves worth under 0.05 eV, and any change that r²SCAN found in a larger supercell is added in each. Unless it's noted otherwise, the r²SCAN and rev-vdW-DF2 values are VASP's, shifted by our DFT code's difference from it on single points in r²SCAN. The HSE06 value comes from the same code and supercells as its levels, with no dispersion forces. The rev-vdW-DF2 value comes from single points in VASP on r²SCAN's structures and spins, at each charge within 0.5 eV of the lowest in r²SCAN. HSE06's and rev-vdW-DF2's formation energies haven't been checked against measurements. HSE06's value rests on elemental Ta, and a hybrid is poorly suited to a metal with partly filled d bands.", "r²SCAN": {"program": "VASP, shifted towards our DFT code", "charge": -3, "energy_eV": 8.78}, "HSE06": {"program": "our DFT code", "charge": -3, "energy_eV": 9.07, "by_charge_with_fermi_level_at_valence_band_top_eV": {"+3": 8.08, "+2": 8.93, "+1": 9.9, "−3": 16.19}}, "rev-vdW-DF2": {"program": "VASP, shifted towards our DFT code", "charge": -3, "energy_eV": 8.57}, "agreement": {"on_the_sign": "they agree", "spread_eV": 0.5, "spread_as_percent_of_the_mean_size": 6}}, "explaining_quantities": {"about": "These are for the first supercell, and the charges that came out stable, except those whose energy is only an estimate. Each functional relaxes from the last one's structure, and stops once it's predicted to gain under 8 meV more (16 in r²SCAN, after its first step), so distances may be a few hundredths of an Å off its own minimum, or still the last one's. One k-point can split bonds that should be equal, by as much as 6% for a soft centre in a narrow gap, and so a splitting of that size doesn't show a real distortion. A guest's move off its site may be false too. Orbitals are Kohn–Sham ones at the supercell's one k-point, which misses the band edges, and count from that functional's own valence-band top with no correction for the cell's charge, so they aren't transition levels. The nearest atoms needn't all be bonded.", "host_band_edges_on_r²SCAN's_structure_with_the_mean_potentials_aligned": {"r²SCAN": {"valence_band_top_eV": 0.0, "conduction_band_bottom_eV": 3.63}, "HSE06": {"valence_band_top_eV": -0.72, "conduction_band_bottom_eV": 4.02}}, "host_static_permittivity_in_r²SCAN_principal_values": [20.1, 29.1, 47.3], "r²SCAN": {"moments_and_shares": "within VASP's atomic spheres", "nearest_atoms_of_the_replaced_atom_Å": {"O": [1.84, 1.91, 1.99, 1.99, 2.13, 2.16]}, "by_charge": {"+3": {"nearest_atoms_Å": {"O": [2.09, 2.15, 2.23, 2.26, 2.45, 3.26]}, "guest_off_its_site_Å": 0.15, "largest_move_of_a_host_atom_Å": 1.87, "the_cell's_moment_μB": 0, "highest_filled_orbital": {"eV": 0.09, "percent_on_the_guest": 2}, "lowest_empty_orbital": {"eV": 3.59, "percent_on_the_guest": 1}}, "+2": {"nearest_atoms_Å": {"O": [2.13, 2.16, 2.18, 2.21, 2.27, 2.55]}, "guest_off_its_site_Å": 0.31, "largest_move_of_a_host_atom_Å": 1.69, "the_cell's_moment_μB": 1, "moment_on_the_guest_μB": 0.01, "highest_filled_orbital": {"eV": -0.02, "percent_on_the_guest": 3}, "lowest_empty_orbital": {"eV": 0.56, "percent_on_the_guest": 2}}, "+1": {"nearest_atoms_Å": {"O": [2.12, 2.15, 2.22, 2.29, 2.32, 2.41]}, "guest_off_its_site_Å": 0.19, "largest_move_of_a_host_atom_Å": 1.91, "the_cell's_moment_μB": 0, "highest_filled_orbital": {"eV": -0.01, "percent_on_the_guest": 6}, "lowest_empty_orbital": {"eV": 3.45, "percent_on_the_guest": 1}}, "-2": {"nearest_atoms_Å": {"O": [2.15, 2.16, 2.17, 2.2, 2.3, 2.36]}, "guest_off_its_site_Å": 0.09, "largest_move_of_a_host_atom_Å": 0.33, "percent_of_the_trapped_carrier_on_the_guest": 2}, "-3": {"nearest_atoms_Å": {"O": [2.13, 2.16, 2.18, 2.2, 2.32, 2.37]}, "guest_off_its_site_Å": 0.08, "largest_move_of_a_host_atom_Å": 0.35, "the_cell's_moment_μB": 0, "highest_filled_orbital": {"eV": 0.08, "percent_on_the_guest": 9}, "lowest_empty_orbital": {"eV": 3.73, "percent_on_the_guest": 0}}}}, "HSE06": {"moments_and_shares": "Hirshfeld's and Voronoi's, in our DFT code", "nearest_atoms_of_the_replaced_atom_Å": {"O": [1.83, 1.91, 1.98, 1.99, 2.12, 2.15]}, "by_charge": {"+3": {"nearest_atoms_Å": {"O": [2.08, 2.14, 2.24, 2.24, 2.52], "Ta": [3.27]}, "largest_move_of_a_host_atom_Å": 1.9, "the_cell's_moment_μB": 0, "highest_filled_orbital": {"eV": 0.06, "percent_on_the_guest": 1}, "lowest_empty_orbital": {"eV": 4.85, "percent_on_the_guest": 0}}, "+2": {"nearest_atoms_Å": {"O": [2.09, 2.16, 2.18, 2.19, 2.31, 2.61]}, "guest_off_its_site_Å": 0.36, "largest_move_of_a_host_atom_Å": 1.73, "the_cell's_moment_μB": 1, "moment_on_the_guest_μB": 0.01, "highest_filled_orbital": {"eV": 0.0, "percent_on_the_guest": 3}, "lowest_empty_orbital": {"eV": 2.24, "percent_on_the_guest": 1}}, "+1": {"nearest_atoms_Å": {"O": [2.12, 2.14, 2.22, 2.26, 2.3, 2.43]}, "guest_off_its_site_Å": 0.19, "largest_move_of_a_host_atom_Å": 1.94, "the_cell's_moment_μB": 0, "highest_filled_orbital": {"eV": 0.14, "percent_on_the_guest": 4}, "lowest_empty_orbital": {"eV": 4.87, "percent_on_the_guest": 0}}, "-3": {"nearest_atoms_Å": {"O": [2.12, 2.15, 2.17, 2.21, 2.32, 2.38]}, "guest_off_its_site_Å": 0.08, "largest_move_of_a_host_atom_Å": 0.35, "the_cell's_moment_μB": 0, "highest_filled_orbital": {"eV": 0.08, "percent_on_the_guest": 7}, "lowest_empty_orbital": {"eV": 4.88, "percent_on_the_guest": 0}}}}, "DD-RSH-CAM": {"moments_and_shares": "Hirshfeld's and Voronoi's, in our DFT code", "nearest_atoms_of_the_replaced_atom_Å": {"O": [1.82, 1.9, 1.98, 1.99, 2.12, 2.14]}, "by_charge": {"+3": {"nearest_atoms_Å": {"O": [2.07, 2.14, 2.23, 2.25, 2.55], "Ta": [3.26]}, "guest_off_its_site_Å": 0.19, "largest_move_of_a_host_atom_Å": 1.93, "the_cell's_moment_μB": 0, "highest_filled_orbital": {"eV": 0.04, "percent_on_the_guest": 1}, "lowest_empty_orbital": {"eV": 5.77, "percent_on_the_guest": 0}}, "+2": {"nearest_atoms_Å": {"O": [2.1, 2.16, 2.18, 2.19, 2.31, 2.61]}, "guest_off_its_site_Å": 0.36, "largest_move_of_a_host_atom_Å": 1.75, "the_cell's_moment_μB": 1, "moment_on_the_guest_μB": 0.0, "highest_filled_orbital": {"eV": -0.04, "percent_on_the_guest": 1}, "lowest_empty_orbital": {"eV": 3.55, "percent_on_the_guest": 1}}, "+1": {"nearest_atoms_Å": {"O": [2.12, 2.15, 2.24, 2.24, 2.3, 2.44]}, "guest_off_its_site_Å": 0.19, "largest_move_of_a_host_atom_Å": 1.98, "the_cell's_moment_μB": 0, "highest_filled_orbital": {"eV": 0.09, "percent_on_the_guest": 3}, "lowest_empty_orbital": {"eV": 5.77, "percent_on_the_guest": 0}}, "-2": {"nearest_atoms_Å": {"O": [2.14, 2.16, 2.17, 2.2, 2.27, 2.39]}, "guest_off_its_site_Å": 0.13, "largest_move_of_a_host_atom_Å": 0.36, "the_cell's_moment_μB": 1, "moment_on_the_guest_μB": 0.01, "highest_filled_orbital": {"eV": -0.04, "percent_on_the_guest": 5}, "lowest_empty_orbital": {"eV": 4.46, "percent_on_the_guest": 1}}, "-3": {"nearest_atoms_Å": {"O": [2.11, 2.15, 2.17, 2.21, 2.31, 2.39]}, "guest_off_its_site_Å": 0.08, "largest_move_of_a_host_atom_Å": 0.35, "the_cell's_moment_μB": 0, "highest_filled_orbital": {"eV": 0.02, "percent_on_the_guest": 4}, "lowest_empty_orbital": {"eV": 5.78, "percent_on_the_guest": 0}}}}}, "structure": {"host": {"relaxed_in": "r²SCAN", "relaxed_by": "our DFT code", "cell": {"a": 12.823, "b": 4.867, "c": 5.535, "beta": 103.8}, "sites": [["Ta", "8f", 0.1403, 0.2463, 0.2657], ["O", "4e", 0, 0.1033, 0.25], ["O", "8f", 0.1103, 0.4453, 0.9752], ["O", "8f", 0.2049, 0.0705, 0.6276]], "starting_structure": "a calculated one from the Open Quantum Materials Database"}, "defect_in_r²SCAN": {"supercell_vectors_Å": [[6.411, -7.301, 0.028], [-7.755, -2.434, 5.341], [-5.068, -7.301, -5.397]], "the_16_nearest_atoms_from_the_guest_by_charge_Å": {"+3": [["O", -1.95, -0.72, -0.18], ["O", 1.14, -1.56, -0.94], ["O", 1.78, 1.16, 0.66], ["O", 0.36, -0.69, 2.12], ["O", -1.38, 1.9, -0.7], ["O", -1.61, 2.82, 0.37], ["Ta", 2.17, 0.21, 2.47], ["O", -1.01, -1.5, -2.82], ["O", -0.57, -3.16, 0.99], ["O", 2.82, -1.29, 1.34], ["O", -2.65, 1.64, -1.31], ["Ta", -0.63, -2.26, 2.61], ["O", 2.33, 1.63, -2.07], ["Ta", 2.75, -2.22, -0.25], ["Ta", -3.58, 0.0, -0.18], ["O", 0.94, 3.4, -0.77]], "+2": [["O", 0.9, -1.62, -1.04], ["O", -0.96, 1.71, 0.9], ["O", 1.81, 1.07, 0.6], ["O", 0.14, -0.75, 2.08], ["O", -2.13, -0.33, -0.73], ["O", -1.88, 0.76, -1.55], ["Ta", 1.98, 0.14, 2.44], ["O", 2.58, -1.37, 1.29], ["O", -0.89, -3.09, 0.89], ["O", 2.08, 1.58, -2.19], ["Ta", 2.61, -2.33, -0.29], ["O", 0.71, 3.33, -0.91], ["Ta", -0.94, -2.25, 2.59], ["O", -1.32, -1.54, -2.98], ["Ta", -0.86, 2.54, 2.46], ["Ta", 2.6, 2.56, -0.28]], "+1": [["O", -0.96, 1.59, 1.02], ["O", 0.95, -1.71, -0.89], ["O", 1.85, 1.0, 0.71], ["O", 0.2, -0.89, 2.1], ["O", -2.06, -0.9, -0.55], ["O", -1.47, -0.45, -1.86], ["Ta", 2.01, 0.01, 2.54], ["O", 2.18, 1.48, -2.07], ["O", 2.68, -1.49, 1.4], ["O", -1.29, -1.6, -2.7], ["O", 0.79, 3.21, -0.78], ["O", -0.82, -3.31, 1.0], ["Ta", 2.66, -2.41, -0.18], ["Ta", -0.86, 2.35, 2.62], ["Ta", -0.84, -2.39, 2.63], ["O", -3.08, 1.48, -1.32]], "-2": [["O", -1.96, -0.89, -0.13], ["O", -0.03, 1.0, -1.91], ["O", -0.72, 1.74, 1.08], ["O", 1.18, -1.64, -0.88], ["O", 0.41, -0.8, 2.12], ["O", 2.02, 1.02, 0.66], ["Ta", 2.19, 0.1, 2.5], ["O", -1.05, -1.61, -2.81], ["O", -2.81, 1.54, -1.31], ["O", -0.6, -3.27, 1.08], ["O", 2.88, -1.41, 1.38], ["Ta", -3.49, 0.02, -0.21], ["Ta", -0.62, -2.33, 2.67], ["Ta", 0.72, -2.31, -2.7], ["O", 1.06, 3.38, -0.78], ["O", 2.47, 1.62, -2.12]], "-3": [["O", -0.03, 1.0, -1.87], ["O", -1.95, -0.91, -0.11], ["O", -0.71, 1.73, 1.12], ["O", 1.19, -1.65, -0.84], ["O", 0.41, -0.81, 2.14], ["O", 2.03, 1.01, 0.68], ["Ta", 2.19, 0.1, 2.52], ["O", -1.04, -1.63, -2.78], ["O", -2.81, 1.55, -1.3], ["Ta", -3.47, 0.02, -0.2], ["O", -0.6, -3.28, 1.1], ["O", 2.9, -1.41, 1.41], ["Ta", 0.73, -2.33, -2.64], ["O", 1.06, 3.37, -0.75], ["Ta", -0.61, -2.34, 2.69], ["Ta", 0.65, 2.44, -2.66]]}}}, "notes": {"on all the methods": ["Charges from +3 to −3 were calculated, in a supercell of 70 atoms whose images lie 9.7 Å apart. There, at one mean-value k-point, away from Γ, VASP relaxed 157 defect structures with PBEsol, and then, with r²SCAN, the best at each charge that the defect held. A relaxation stops, often at its first step in the second functional, once it is predicted to gain under 4 meV more in the first or 8 meV in the second (16 after its first step), and that gain is counted. One that runs out of steps may have up to 50 meV left. The size correction (after Kumagai and Oba) uses a static permittivity of 20 to 47 by axis. Of the structures in PBEsol, 64 began from random distortions, at charges of +3, +2, +1, 0, −2 and −3, and 20 of these came to no usable end. Where PBEsol left other forms near the best there, the lowest few were relaxed in r²SCAN too. Last, four in PBEsol began from the best structure of a nearby charge. That stage, with its finds carried to nearby charges, lowered the first supercell's own state by 0.09 eV at 0. Since the first supercell's size can decide between close structures, one more of them, at a charge of +2, was relaxed in r²SCAN in a larger one too. No clearly lower state came of that.", "At a charge of −1 at least one starting structure didn't settle, or moved atoms too far out for this cell, and is left out.", "This Cd has no valence electron left to give once the defect's charge is −3, so at +1 and +3 the further holes are on the host's atoms.", "Only the nearest neighbours are listed, so longer bonds may be left out.", "Every value leaves out spin–orbit coupling, which in r²SCAN narrows the host's gap by 0.03 eV (1%).", "The host was relaxed with its symmetry kept. On a coarser k-mesh that both codes took, VASP's gap with the supercell's PAW files differs from our DFT code's in HSE06 by −0.093 eV (−2.0%), and in DD-RSH-CAM by −0.162 eV (−2.9%). The conduction-band bottom is set by our DFT code's gap, so depths below it from VASP's cells would change by as much against VASP's own.", "DD-RSH-CAM's share of exact exchange comes from the electronic permittivity in r²SCAN, and wasn't made self-consistent. Fitted to the screening in the random-phase approximation on r²SCAN's bands, its inverse range is 1.43 Å⁻¹.", "The search can still miss a lower structure. In 91 settled defects of a random sample, twelve further random starting structures at each charge that they held lowered the least energy at some Fermi level by over 0.1 eV in 11, in r²SCAN's first supercell. The median of those falls was 0.4 eV (17% of the gap), and the largest 1.9 eV. Counting unstable charges too, 27 of 424 states fell by over 0.1 eV. This record's values include no such further random structures.", "At a charge of 0, the stage with random starts replaced the search's earlier state, for a gain of under 0.5 eV. That earlier state didn't go on to any larger supercell or hybrid, where it could be the lower. ", "To scale any error here, 0.1 eV is 2.1% of this crystal's gap in HSE06. The tests and other runs of ours that the methods' notes cite mostly used earlier builds of the programs."], "on r²SCAN": ["Aligned by the mean electrostatic potential, HSE06's valence-band top lies 0.72 eV below r²SCAN's, and its conduction-band bottom 0.39 eV above r²SCAN's, whose gap is 3.63 eV with the supercell's settings. Unless it is said below, a deep level stays put while those edges move, so its depth changes by that edge's shift.", "With r²SCAN, VASP also relaxed the states that are stable or nearly so in a larger supercell, of 168 atoms whose images lie 12.8 Å apart, and corrected them likewise. That changed their energies by +0.66 eV at +3, +0.35 eV at +2, +0.08 eV at +1, −0.02 eV at 0, +0.03 eV at −1, +0.10 eV at −2, +0.04 eV at −2 with the hole trapped and +0.18 eV at −3. The results include those changes, while the structures and the relaxation that follows a capture are the first cell's. Any other charge takes the change of the nearest one that was repeated without a trapped carrier. Counting from the valence-band top, the first cell alone gave (+3/+2) at 1.06 eV; (+2/+1) at 1.10 eV; (+1/−3) at 1.41 eV. A still larger cell might move (+3/+2), (+2/+1), (−2/−3) and the formation energy by up to as much again, either way.", "The level (+1/−2) takes more than one electron at once (negative U), and there the charge 0 lies 0.24 eV higher and −1 lies 0.42 eV higher. At the level (−2/−3) the hole is localised on a single O (one with 1 Cd and 1 Ta neighbours). Its energy is taken from the orbital that it empties, in the distorted cell with that orbital filled, since r²SCAN would spread it out, and moves with the valence-band top from r²SCAN to HSE06.", "At a charge of −3, it has 6 O at 2.13 to 2.37 Å, where Ta had 6 O at 1.84 to 2.15 Å. At a charge of +1, it has 6 O at 2.12 to 2.41 Å, where Ta had 6 O at 1.84 to 2.15 Å, and one O atom has moved 1.9 Å off its site, and two O have formed a bond of 1.44 Å. At a charge of +2, with one unpaired electron and 81% of the atoms' spin on three O, it has 6 O at 2.13 to 2.55 Å, where Ta had 6 O at 1.84 to 2.15 Å, and lies 0.3 Å off the site, and one O atom has moved 1.7 Å off its site, and two O have formed a bond of 1.38 Å. At a charge of +3, it has 5 O at 2.09 to 2.45 Å, where Ta had 6 O at 1.84 to 2.15 Å (of which 1 O is now 3.26 Å away), and 2 O atoms have moved 1.7 to 1.9 Å off their sites, and two O have formed a bond of 1.43 Å. At a charge of −2 the defect has the localised hole. 74% of its orbital is on one O, with 7% on another O nearby. The first O's bond to Ta, of 1.77 Å, lengthens by 0.20 Å, and its bond to Cd, of 2.13 Å, lengthens by 0.03 Å.", "At a charge of −1 it or the atoms near it can rearrange, but the best such structure that was found misses being stable by 0.42 eV where it comes nearest: it has 6 O at 2.08 to 2.48 Å, where Ta had 6 O at 1.84 to 2.15 Å, and lies 0.4 Å off the site, and one O atom has moved 0.8 Å off its site, and two O have formed a bond of 1.50 Å.", "At a charge of +1 the defect can capture an electron from the conduction-band bottom, which frees 3.07 eV. The atoms then move, by 5.1 amu^½ Å in mass-weighted distance. Any error in HSE06's gap passes into these energies. This capture is at the level (+1/0), 1.67 eV above the valence-band top and 3.07 eV below the conduction-band bottom. That isn't among the levels above, since the state at a charge of 0 misses being stable by 0.24 eV where it comes nearest. In that state, with one unpaired electron and 66% of the atoms' spin on one O, it has 6 O at 2.15 to 2.35 Å, where Ta had 6 O at 1.84 to 2.15 Å, and lies 0.3 Å off the site, and one O atom has moved 1.7 Å off its site, and two O have formed a bond of 1.41 Å. With the atoms held, the captured electron's level lies near its band as the supercell's own run has that, which needn't be at the edge from which these energies count. So it may be mixed with that band's states, which would weaken the forces, and the relaxation energy, the phonons' energy, the Huang–Rhys factor, the barrier and any emission aren't settled. In our tests of an earlier version of this method in GaN, emission peaks were 0.15 to 0.9 eV too low, or 4 to 26% of its gap.", "By this method a hole also traps itself in the perfect crystal, by 0.50 eV, so no more than the rest of its depth binds it to the defect.", "O₂ is taken as no richer than at 1000 K and 1 bar, and all else is at 0 K. With the Fermi level less than 1.46 eV below the conduction-band bottom its energy is below zero, so it would form until it had pushed the Fermi level back.", "The charge +2 is stable by only 0.03 eV, which is within this method's error, so it may not be stable at all. In such a compound of Ta, HSE06's gap may be too wide as well as too narrow, and the levels' depths err with it. The edges' error also passes into the formation energies of charged states, and of those with a shallow or localised carrier.", "The search didn't go past a charge of +3, at which two O are bonded to each other. Such a state can often take a further hole, so a higher charge may be stable.", "At a charge of +3, some of the holes are in a bond between the host's own O atoms. In r²SCAN the lowest such bond that we found in the perfect crystal, calculated likewise, has its own level (+2/0) 0.56 eV above the valence-band top. To move two of the defect's holes into one far away would cost 0.46 eV at +3. The perfect crystal wasn't tried with several such bonds, which may attract each other, so a level at which a second one forms may still be the host's.", "The chemical potentials rest on energies at 0 K in r²SCAN, by our DFT code, of the elements, the host and any competing phases, each relaxed within its symmetry and searched for lower magnetic states in small cells. Those phases were picked from lists of known and predicted crystals by earlier calculations and learned potentials' estimates, so one may have been missed. Unmeasured cells that seem to be only the host with a little of the guest weren't counted.", "The potentials depend on a compound of which our lists have no measured structure. If it isn't really so stable, the defect would usually cost less.", "Between the charges +3 and +2 this Cd's Bader charge changes by only 0.01 e, so the carriers that make that difference probably lie mostly on the host's atoms.", "Between the charges +2 and +1 this Cd's Bader charge changes by only 0.01 e, so the carriers that make that difference probably lie mostly on the host's atoms.", "Between the charges +1 and −3 this Cd's Bader charge changes by only 0.01 e, so the carriers that make that difference probably lie mostly on the host's atoms."], "on HSE06": ["Our DFT code then relaxed the perfect cell and eight of the defect's structures in HSE06, on the same lattice. The perfect cell's atoms moved by up to 0.04 Å, which gained 0.10 eV, and the defect's structures were given the same moves beforehand. The valence-band top and the gap of 4.75 eV are HSE06's by our DFT code for the crystal's own cell, whose atoms were relaxed likewise, but on a k-mesh and with its symmetry kept. That widened the gap by 0.01 eV.", "At each structure's end our DFT code searched for a lower electronic state, with the net spin free. The atoms were held in that search, so it can miss a state that is lower only once they have moved. For the states that count it found none more than 0.03 eV lower.", "With r²SCAN, VASP also relaxed the states that are stable or nearly so in a larger supercell, of 168 atoms whose images lie 12.8 Å apart, and corrected them likewise. That changed their energies by +0.66 eV at +3, +0.35 eV at +2, +0.08 eV at +1, −0.02 eV at 0, +0.03 eV at −1, +0.04 eV at −2 and +0.18 eV at −3. HSE06 wasn't run in that cell, and its energies at those charges are given the same changes. A still larger cell might move a level by up to as much again, either way. Any other charge takes the change of the nearest one that was repeated without a trapped carrier. Where its own hole is spread and not trapped, that state takes the change of the one without it.", "As the Fermi level rises through the gap, the defect's charge goes from +3 to +2, then +1, then −3. (+3/+2) lies 0.86 eV above the valence-band top and 3.89 eV below the conduction-band bottom. (+2/+1) lies 0.97 eV above the valence-band top and 3.78 eV below the conduction-band bottom. (+1/−3) lies 1.57 eV above the valence-band top and 3.18 eV below the conduction-band bottom. It takes more than one electron at once (negative U), and there the charge 0 lies 0.20 eV higher, −1 lies 0.38 eV higher and −2 lies 0.01 eV higher.", "Counting from the valence-band top, the study from r²SCAN's energies, in HSE06's gap of 4.74 eV on r²SCAN's structure, has (+3/+2) at 0.76 eV; (+2/+1) at 0.83 eV; (+1/−2) at 1.43 eV; (−2/−3) at 1.44 eV. That study's energy at a charge of −2 isn't plain r²SCAN's, whose self-interaction tends to spread a carrier. The trapped hole's energy is taken from its orbital, as calculated in the same structure without that carrier.", "At a charge of −3, it has 6 O at 2.12 to 2.38 Å, where Ta had 6 O at 1.83 to 2.15 Å. At a charge of +1, it has 6 O at 2.12 to 2.43 Å, where Ta had 6 O at 1.83 to 2.15 Å, and one O atom has moved 1.9 Å off its site, and two O have formed a bond of 1.41 Å. At a charge of +2, with one unpaired electron and 92% of the atoms' spin on three O, it has 5 O at 2.09 to 2.31 Å, where Ta had 6 O at 1.83 to 2.15 Å (of which 1 O is now 2.61 Å away), and lies 0.4 Å off the site, and one O atom has moved 1.7 Å off its site, and two O have formed a bond of 1.31 Å. At a charge of +3, it has 5 O at 2.08 to 2.52 Å, where Ta had 6 O at 1.83 to 2.15 Å (of which 1 O is now 3.28 Å away), and 2 O atoms have moved 1.7 to 1.9 Å off their sites, and two O have formed a bond of 1.36 Å.", "At a charge of −1 it can rearrange, but the best such structure that was found misses being stable by 0.38 eV where it comes nearest: it has 6 O at 2.07 to 2.48 Å, where Ta had 6 O at 1.83 to 2.15 Å, and lies 0.4 Å off the site, and one O atom has moved 0.8 Å off its site, and two O have formed a bond of 1.46 Å.", "The defect's own relaxation in HSE06 gained 0.27 eV at +3, 0.14 eV at +2, 0.14 eV at +1, 0.10 eV at 0, 0.04 eV at −1, 0.02 eV at −2 and 0.01 eV at −3. With self-interaction taken out, the study in r²SCAN traps a hole 1.44 eV from the valence-band top, at a charge of −2. Methods can differ by half an eV or more on such a carrier, even on one structure.", "The following capture's numbers are only for information, and aren't settled, since one of its two states isn't counted as stable. At a charge of +1 the defect can capture an electron from the conduction-band bottom, which frees 2.98 eV. Its luminescence isn't settled, since with the atoms held the charge of 0 didn't stay on the defect, so these numbers are only for information. The atoms then move, by 5.9 amu^½ Å in mass-weighted distance, and give 3.02 eV to phonons, which is more than that, so it gives off no light. Of that relaxation, 0.21 eV is the correction for the cell's size, mostly for the ions' polarisation beyond it. The motion and its forces are only those within the cell. By the forces that set off that motion, the phonons' mean energy is 9 meV, and so the Huang–Rhys factor is 353. The two states' parabolas cross 0.00 eV up, which is the classical barrier to capture without light. Any error in HSE06's gap passes into these energies. This capture is at the level (+1/0), 1.77 eV above the valence-band top and 2.98 eV below the conduction-band bottom. That isn't among the levels above, since the state at a charge of 0 misses being stable by 0.20 eV where it comes nearest. In that state, with one unpaired electron and 89% of the atoms' spin on two O, it has 6 O at 2.14 to 2.36 Å, where Ta had 6 O at 1.83 to 2.15 Å, and lies 0.3 Å off the site, and one O atom has moved 1.7 Å off its site, and two O have formed a bond of 1.33 Å.", "The charge +2 is stable by only 0.05 eV, which is within this method's error, so it may not be stable at all. In such a compound of Ta, HSE06's gap may be too wide as well as too narrow, and the levels' depths err with it.", "The search can miss holes that are trapped on separate anions, and the hybrid was given a further start for them only where its notes say so, on one choice of atoms. So a state with several holes may lie lower than any here, by some tenths of an eV or more, which would move or add levels on the valence band's side.", "At a charge of +3, some of the holes are in a bond between the host's own O atoms. In HSE06 the lowest such bond that we found in the perfect crystal, calculated likewise, has its own level (+2/0) 0.67 eV above the valence-band top. To move two of the defect's holes into one far away would cost 0.48 eV at +3. The perfect crystal wasn't tried with several such bonds, which may attract each other, so a level at which a second one forms may still be the host's."], "on DD-RSH-CAM": ["Our DFT code then relaxed the perfect cell and eight of the defect's structures in DD-RSH-CAM, on the same lattice. The perfect cell's atoms moved by up to 0.07 Å, which gained 0.39 eV, and the defect's structures were given the same moves beforehand. The valence-band top and the gap of 5.64 eV are DD-RSH-CAM's by our DFT code for the crystal's own cell, whose atoms were relaxed likewise, but on a k-mesh and with its symmetry kept. That widened the gap by 0.02 eV. DD-RSH-CAM's share of exact exchange falls from 100% at short range to 19% at long range, which is the inverse of the crystal's electronic permittivity, and is half way between at 0.3 Å. Where a band edge is made of d levels whose shell isn't full, DD-RSH-CAM's gap can be far too wide: by 1 to 3 eV in the monoxides from MnO to NiO (Liu et al., 2020, J. Phys.: Condens. Matter 32, 015502). In our tests it is 0.7 eV too wide in TiO₂, whose shell is empty, and in LiCoO₂, whose cobalt has no moment, it is 6.5 eV where HSE06 gives 4.2.", "At each structure's end our DFT code searched for a lower electronic state, with the net spin free. The atoms were held in that search, so it can miss a state that is lower only once they have moved. For the states that count it found none more than 0.03 eV lower.", "With r²SCAN, VASP also relaxed the states that are stable or nearly so in a larger supercell, of 168 atoms whose images lie 12.8 Å apart, and corrected them likewise. That changed their energies by +0.66 eV at +3, +0.35 eV at +2, +0.08 eV at +1, −0.02 eV at 0, +0.03 eV at −1, +0.04 eV at −2 and +0.18 eV at −3. DD-RSH-CAM wasn't run in that cell, and its energies at those charges are given the same changes. A still larger cell might move a level by up to as much again, either way. Any other charge takes the change of the nearest one that was repeated without a trapped carrier. Where its own hole is spread and not trapped, that state takes the change of the one without it.", "It takes more than one electron at once (negative U), and there the charge 0 lies 0.09 eV higher and −1 lies 0.51 eV higher. (−2/−3) lies 2.45 eV above the valence-band top and 3.19 eV below the conduction-band bottom.", "Counting from the valence-band top, the study from r²SCAN's energies, in HSE06's gap of 4.7 eV, has (+3/+2) at 0.76 eV; (+2/+1) at 0.83 eV; (+1/−2) at 1.43 eV; (−2/−3) at 1.44 eV. That puts (+3/+2) 3.98 eV, (+2/+1) 3.91 eV, (+1/−2) 3.31 eV and (−2/−3) 3.30 eV below HSE06's conduction-band bottom. That study's energy at a charge of −2 isn't plain r²SCAN's, whose self-interaction tends to spread a carrier. The trapped hole's energy is taken from its orbital, as calculated in the same structure without that carrier.", "At a charge of −3, it has 6 O at 2.11 to 2.39 Å, where Ta had 6 O at 1.82 to 2.14 Å. At a charge of −2, with one unpaired electron and 86% of the atoms' spin on one O, it has 6 O at 2.14 to 2.39 Å, where Ta had 6 O at 1.82 to 2.14 Å. At a charge of +1, it has 6 O at 2.12 to 2.44 Å, where Ta had 6 O at 1.82 to 2.14 Å, and one O atom has moved 2.0 Å off its site, and two O have formed a bond of 1.39 Å. At a charge of +2, with one unpaired electron and 94% of the atoms' spin on three O, it has 5 O at 2.10 to 2.31 Å, where Ta had 6 O at 1.82 to 2.14 Å (of which 1 O is now 2.61 Å away), and lies 0.4 Å off the site, and one O atom has moved 1.8 Å off its site, and two O have formed a bond of 1.28 Å. At a charge of +3, it has 4 O at 2.07 to 2.25 Å, where Ta had 6 O at 1.82 to 2.14 Å (of which 2 O are now 2.55 to 3.31 Å away), and 2 O atoms have moved 1.8 to 1.9 Å off their sites, and two O have formed a bond of 1.34 Å.", "At a charge of −1 it can rearrange, but the best such structure that was found misses being stable by 0.51 eV where it comes nearest: it has 6 O at 2.07 to 2.48 Å, where Ta had 6 O at 1.82 to 2.14 Å, and lies 0.4 Å off the site, and one O atom has moved 0.8 Å off its site, and two O have formed a bond of 1.44 Å.", "The defect's own relaxation in DD-RSH-CAM gained 0.69 eV at +3, 0.28 eV at +2, 0.33 eV at +1, 0.13 eV at 0, 0.06 eV at −1, 0.21 eV at −2 and 0.03 eV at −3. With self-interaction taken out, the study in r²SCAN traps a hole 1.44 eV from the valence-band top, at a charge of −2. Methods can differ by half an eV or more on such a carrier, even on one structure.", "At a charge of −2 the defect can capture an electron from the conduction-band bottom, which frees 3.19 eV. That relaxation includes its change of −0.21 eV from the first supercell to the larger one in r²SCAN, since that cell changed the two charges' energies unequally. Of the first supercell's 1.91 eV, 0.37 eV is the correction for the cell's size, mostly for the ions' polarisation beyond it. The motion and its forces are only those within the cell. By the forces that set off that motion, the phonons' mean energy is 55 meV, and so the Huang–Rhys factor is 31. That makes the band 0.72 eV wide at half its height in the cold, and 0.81 eV at 300 K. The two states' parabolas cross 0.32 eV up, which is the classical barrier to capture without light. Any error in DD-RSH-CAM's gap passes into these energies. Stiff modes rule the phonons' mean energy, so the Huang–Rhys factor is a lower bound. This hybrid's light, as it's calculated here, wasn't checked against measurement.", "The charge +2 is stable by only 0.07 eV, which is within this method's error, so it may not be stable at all.", "The search can miss holes that are trapped on separate anions, and the hybrid was given a further start for them only where its notes say so, on one choice of atoms. So a state with several holes may lie lower than any here, by some tenths of an eV or more, which would move or add levels on the valence band's side.", "At a charge of +3, some of the holes are in a bond between the host's own O atoms. In DD-RSH-CAM the lowest such bond that we found in the perfect crystal, calculated likewise, has its own level (+2/0) 1.27 eV above the valence-band top. To move two of the defect's holes into one far away would cost 0.57 eV at +3. The perfect crystal wasn't tried with several such bonds, which may attract each other, so a level at which a second one forms may still be the host's."]}, "run_times": ["HSE06 single point, with a search for lower states, in our DFT code, 2 runs (70 atoms): 444 to 587 s each on 8 vCPUs (AMD EPYC).", "HSE06 relaxation, with a search for lower states, in our DFT code (70 atoms): 16 s on one H200.", "HSE06 band edges of the host in our DFT code (14 atoms): 24 s on 16 vCPUs (AMD EPYC).", "HSE06 relaxation of the host's own cell in our DFT code (14 atoms): 191 s on 8 vCPUs (Intel Xeon).", "HSE06 band edges of the host in our DFT code (14 atoms): 157 s on 8 vCPUs (Intel Xeon).", "HSE06 relaxation, with a search for lower states, in our DFT code, 8 runs (70 atoms): 507 to 1,883 s each on 8 vCPUs (AMD EPYC, Intel Xeon).", "DD-RSH-CAM single point, with a search for lower states, in our DFT code, 2 runs (70 atoms): 240 to 620 s each on 8 vCPUs (AMD EPYC).", "DD-RSH-CAM relaxation, with a search for lower states, in our DFT code, 9 runs (70 atoms): 625 to 2,670 s each on 8 vCPUs (AMD EPYC, Intel Xeon).", "DD-RSH-CAM band edges of the host in our DFT code (14 atoms): 86 s on 16 vCPUs (AMD EPYC).", "DD-RSH-CAM relaxation of the host's own cell in our DFT code (14 atoms): 487 s on 8 vCPUs (Intel Xeon).", "DD-RSH-CAM band edges of the host in our DFT code (14 atoms): 159 s on 8 vCPUs (AMD EPYC).", "HSE06 single point of a reference in our DFT code, 2 runs (1 to 2 atoms): 27 to 36 s each on 8 vCPUs (AMD EPYC).", "r²SCAN single point, with a search for lower states, in our DFT code, 6 runs (70 atoms): 41 to 503 s each on 8 vCPUs (AMD EPYC, Intel Xeon).", "r²SCAN single point of a reference in our DFT code, 2 runs (1 to 2 atoms): 3 to 4 s each on 8 vCPUs (AMD EPYC).", "G₀W₀ of the host in our DFT code (14 atoms): 18 s on 16 vCPUs (AMD EPYC).", "G₀W₀ of a doped supercell in our DFT code (70 atoms): 239 s on 16 vCPUs (Intel Xeon)."]}